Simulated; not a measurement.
{"formula": "Cu2HgSnS4", "space_group": "I-42m", "property": "plasma frequency and Fermi velocity", "method": {"name": "r²SCAN", "program": "The DFT code and BoltzTraP2 26.3.1", "known_error": "In our tests on 28 metals, its plasma frequencies missed the measured ones by 13% in the median and were mostly too high, most of all in the magnets Fe and FeSn, at 1.7 and 2.6 times the measured."}, "notes": ["The remaining notes are on the crystal's structure and ground state.", "r²SCAN puts Cu's and Ag's filled d levels too high, so such a compound's gap is typically 0.6 to 1.1 eV too narrow, and can close."], "caution": "Some of these results are doubtful; see the notes after them.", "structure": {"cell": {"a": 5.587, "c": 10.931}, "sites": [["Cu", "4d", 0, 0.5, 0.25], ["Hg", "2a", 0, 0, 0], ["Sn", "2b", 0, 0, 0.5], ["S", "8i", 0.2399, 0.2399, 0.3588]], "relaxed_in": "r²SCAN", "starting_structure": "a calculated one from the Materials Project"}, "values": {"plasma_frequency_eV": null, "rms_fermi_velocity_1e5_m_per_s": null, "resistivity_times_mean_free_path_1e-16_ohm_m2": null}, "measured": ["The measured optical gap is 0.9 eV, at an unstated temperature, taken here to be of the form with space group I-42m (Bhattacharya et al., Physical Chemistry Chemical Physics, 2022).", "A measured optical gap includes the effect of vibrations, which usually narrow it, by as much as 1 eV in the widest gaps. The exciton's binding lowers it too, and only some calculations include that. It can lie above a calculated one where the gap is indirect or forbidden, or where it is read from a Tauc plot, which depends on the kind of transition that is assumed."], "ground_state": {"method": "r²SCAN", "program": "dft", "energy_above_hull_meV_per_atom": 6, "magnetic_order": "none"}, "notes_on_the_results": {"notes": ["A gap has been measured in this crystal, though the bands that are used here have none. So it may really be no metal, and the results hold only for the calculated state.", "BoltzTraP2 interpolated the bands from 1939 irreducible k-points. The sums over the Fermi surface are at 300 K, without spin–orbit coupling. The plasma frequency is Drude's, unscreened. All electrons are taken to have one mean free path λ, which isn't calculated. Correlations that make electrons heavier are left out. The figures below failed a check, so they are only a guide, and aren't given as values.", "The plasma frequency is 0.16 eV in the ab plane and 0.19 along c, with a root mean square of 0.17. The root-mean-square velocity is 3.53 × 10⁵ m/s.", "The resistivity times λ is 8100 × 10⁻¹⁶ Ω m² in the ab plane and 6600 along c, with a harmonic mean of 7600. A product of over 999 isn't given as a value, since it is only rough, and the k-mesh's noise can make it far too low.", "With under 0.02 states per eV and atom at the Fermi level the sums are unsure, since the k-meshes may miss or misjudge such small pockets of carriers. The valence and conduction bands overlap by next to nothing, if at all, so the number of carriers depends strongly on the temperature.", "These figures aren't quite converged: between the two densest k-meshes that were used, the lowest, the middle and the highest plasma frequency differ by 0.01, 0.01 and 0.00 eV, and their root mean square by 4%.", "A plasma frequency under 0.2 eV may be mostly the k-mesh's noise."]}, "run_times": {"this_property": ["r²SCAN single point with band energies, 2 runs (8 atoms, 245 k-points): 24 s (bands at 50 k-points) and 33 s (bands at 114 k-points) on 4 vCPUs (AMD EPYC).", "r²SCAN single point with band energies, 8 runs (8 atoms, 245 k-points): from 13 s (bands at 320 k-points) to 44 s (bands at 970 k-points) on 16 vCPUs, summing to 3.3 min.", "BoltzTraP2, band interpolation and Boltzmann transport, 5 runs (8 atoms, 4 bands): from 2 s (50 irreducible k-points) to 28 s (1,939 irreducible k-points) on 4 vCPUs (AMD EPYC), summing to 41 s.", "Together these used 60 vCPU-minutes."]}}